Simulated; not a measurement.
{"film": "amorphous In–Ga oxide (In:Ga = 3:1)", "defect": "one H in an oxygen vacancy", "series": "Single H atoms in oxygen vacancies in amorphous In–Ga oxide (In:Ga = 3:1), from site to site", "method": "Plane-wave PAW DFT in our DFT code, at the one k-point (¼, ¼, ¼) and at the film's own fixed lattice. r²SCAN found the structures, with the middle of a smooth cutoff at 330 eV in the searches and then at 540 eV. HSE06, DD-PBE0 and HISS are single points at those structures, at 510 eV. DD-PBE0 has 1/ε∞ = 0.255 of exact exchange, by the film's calculated ε∞, and HISS is a double range-separated hybrid. An even number of electrons was relaxed without spin, and then tested for a lower magnetic state in r²SCAN, but in the hybrids only at saddles with a narrow gap. \"HSE06, relaxed\" is no single point, but has each structure converged again in HSE06. At each charge DFT relaxed starting structures about the site, and for a full shell that stayed there a learned potential proposed more. The lowest form at the site was taken, which needn't be the lowest in the cell. Where hops were searched, it then settled, step by step, into any lower minimum that it reaches with its electrons kept, either over less than 0.2 eV or, if that minimum is no hop away, by a way no higher than its lowest hop. Values are for the settled form unless they say otherwise. Only forms with the H on metal were searched, and a hydroxyl beside trapped electrons may lie lower. Further electrons count as the defect's if a metal within 4.2 Å of the H has a good share of them, so their trap may be a new bond beside it. Some starts at −1 moved metals or an O by 1 to 3 Å to make room for one, and how fast such a form arises is unknown. The learned potential followed up only the first round of those starts, and only where that gave a new or lower form. A formation energy has the Fermi level at the conduction edge, counts O from ½O₂ and H from ½H₂ at rest, and has Kumagai and Oba's correction for a charge's images. A level (q/q′) is the Fermi level at which those charges tie. Levels are counted from the same method's conduction edge in the perfect cell, with its atoms at rest, so a negative one is in the gap and a positive one in the band. That edge is at Γ, from a 2×2×2 mesh. Electrons that spread over more than a quarter of the atoms are the band's, and give no value. Atoms' shares and charges, lengths and harmonic wavenumbers are r²SCAN's. A free energy adds the ideal gas and three modes for each atom that comes or goes, and no other change in the film's vibrations or edges. To see whether the glass itself had relaxed, each full shell's form was undone, with any missing O put back in the best of up to 25 holes. A form one hop away wasn't, and may include such a gain. It's the end of one of the lowest few hops, and others may end lower. In, Ga and Zn count as bonded to O within 2.65, 2.35 and 2.5 Å, and to H within 2.45, 2.2 and 2.25. A bond to O is broken or made if it passes that by 0.15 Å on both sides. Coordinates are in Å from the O, the vacant site, the H or the middle of two H.", "film's_making": "The film is modelled by 8 cubic, periodic and stoichiometric cells of 180 atoms, with no surface and no hydrogen of their own. A learned potential cooled each from a melt, at 10 K/ps from 1,900 to 700 K, at no pressure. r²SCAN relaxed the cells to zero pressure, though a cube keeps a shear stress of about 1 GPa, and aged them: it put a vacancy (neutral, and +2) or a proton at each O, or a hydride beside each metal atom, relaxed, undid that and relaxed again, and kept any form that was over 0.04 eV lower with no O–O or metal–metal bond. A wider search can still find lower ones. A sputtered or ALD film isn't made so, and its structure may differ.", "known_errors": "At 34 sites r²SCAN's search was repeated with twice the effort and another seed. Of their 60 forms, 49 kept their energy within 0.05 eV. Seven came out lower, by up to 0.4 eV (about 30% of r²SCAN's gap), and four higher, by up to 0.75. Forms in five compositions were relaxed again in cells eight times as large, in r²SCAN at the lower cutoff and with no new search. Some bare vacancies then gave their electrons to the band, and fell by 0.4 to 1.5 eV (30% of r²SCAN's gap or more), so the small cell can hold forms that a film wouldn't. They were all three neutral ones whose filled level lay within 0.3 eV of the conduction edge, three of 13 from there to 0.7, and seven of nine at +1 within 0.6, but none of 13 deeper forms. With electrons kept at the defect, 39 levels moved by 0.05 eV (root mean square; 4% of that gap), and 81 formation energies by 0.06, but 20 others, in which more than five atoms move over 0.5 Å, by 0.18 (15%). At the same structures, 16 r²SCAN levels differed in VASP by 0.04 eV, and 40 formation energies by 0.07 (root mean squares; 3 and 5% of the gap). From each method's conduction edge, 29 levels lay on average 0.57 eV higher in r²SCAN than in the RPA with G₀W₀'s edge, and 0.40 higher in HSE06 (19 and 14% of G₀W₀'s gap). DD-PBE0's and HISS's differed from the RPA's by 2 and 5% of it (root mean squares), though their gaps are 17% wider. Those tests were made before starts that rearrange the film were added at −1. With about twice the starts, that form's energy then stayed within 0.05 eV at 11 of 16 sites, fell at two, by up to 0.7 eV (about half of r²SCAN's gap), and rose at three, by up to 0.5. In cells eight times as large, 20 forms with two electrons trapped beside one H were relaxed again too. Five of the nine whose filled level lay over r²SCAN's conduction edge or within 0.3 eV of it gave them to the band, but none of 11 deeper ones. With their electrons kept, their levels moved by 0.05 eV (root mean square; 3% of r²SCAN's gap). ", "lab_check": "We found no measured thermodynamic level or formation energy of this defect in an amorphous film, so those and their trends with composition are unchecked. In crystalline ZnO, r²SCAN makes H on an O site a shallow donor, as is observed. Five of hydrogen's harmonic wavenumbers in crystalline ZnO and In₂O₃ were 5.3% from measured ones in r²SCAN (root mean square, with the stretches' anharmonicity taken out), which just misses our bar of 5%. This defect's two were 8% low and 5% high. HSE06's gap of amorphous InGaZnO₄ is 21% under measured ones, and DD-PBE0's and HISS's are 8 to 9% over.", "cell": {"atoms": "In54 Ga18 O108", "side_Å": 13.26, "film's_density_g/cm³": 6.51}, "site": "cell 4, site 145 (In4), an O that was chosen at random, apart from its cell's others", "that_O_in_the_perfect_film": {"its_metals_(and_how_many_O_each_has)": "In at 2.11 Å (6 O), In at 2.24 Å (6 O), In at 2.26 Å (6 O), In at 2.32 Å (5 O)", "Bader_charge_e": -1.28, "electron's_potential_energy_over_the_mean_at_O_eV": 0.41, "atoms_within_3.5_Å_xyz": "O 0.00 0.00 0.00; In -0.33 1.67 1.26; In 0.15 0.96 -2.02; In -1.83 -1.03 0.84; In 2.25 -0.14 0.56; O 1.99 1.47 -0.85; O -1.15 2.38 -0.97; O -1.27 -2.45 -0.55; O -1.33 0.30 2.49; O 1.53 0.65 2.36; O -0.16 -2.31 1.86; In 0.61 -3.10 0.07; O -0.94 -0.63 -2.96; O 2.41 -2.08 -0.24; O -3.31 0.17 0.03; In 0.38 -0.88 3.33"}, "cell's_gap_eV": {"r²SCAN": 1.29, "HSE06": 2.25, "DD-PBE0": 2.99, "HISS": 3.19, "HSE06, relaxed": 2.3}, "calculated_static_permittivity_in_the_correction": 15.0, "charges": [{"charge": "+1", "starting_structures": "28", "hydrogen_is": "H on metal", "hydrogen": [{"nearest_O_Å": 2.546, "its_metals": "In at 1.88 Å (5 O), In at 2.16 Å (5 O), In at 2.44 Å (5 O)", "Bader_charge_e": -0.48}], "from_the_chosen_site_Å": 0.45, "film's_change": {"furthest_move": "O by 0.32 Å", "bonds_broken": "1 Ga–O"}, "atoms_within_3.5_Å_xyz": "H 0.00 0.00 0.00; In 0.07 1.47 1.17; In -1.54 -1.21 0.92; In 0.58 0.94 -2.18; O -0.72 2.23 -1.01; O -0.75 -2.39 -0.59; O -0.96 0.15 2.49; O 2.30 1.12 -0.80; O 1.80 0.44 2.12; O -2.93 0.03 0.06; In 2.90 -0.39 0.65; O 0.22 -2.41 1.85; O -0.48 -0.71 -2.95; In -2.74 1.70 -1.16; In 1.01 -3.28 0.12", "H's_wavenumbers_cm⁻¹": [1300, 914, 716], "formation_energy_eV": {"r²SCAN": 2.43, "HSE06": 2.26, "DD-PBE0": 2.59, "HISS": 2.77, "HSE06, relaxed": 2.3}, "of_which_the_images'_correction_in_r²SCAN_eV": 0.07, "to_add_for_a_free_energy_eV": {"for its H, against 0.05 bar of H₂": {"100 °C": 0.3, "250 °C": 0.42}, "note": "Those two gases can't be in equilibrium together. In H₂, water sets a far lower potential for O, which wasn't calculated."}}, {"charge": "0", "starting_structures": "7, of which 6 gave electrons to the conduction band", "hydrogen_is": "H on metal", "hydrogen": [{"nearest_O_Å": 2.524, "its_metals": "In at 1.95 Å (5 O), In at 2.11 Å (4 O)", "Bader_charge_e": -0.49}], "trapped_electrons": {"of_the_highest_filled_level": "In with 4 O has 22% (and gains 0.48 e), In with 4 O has 12% (and gains 0.22 e)", "closest_of_those_metals": "In–In at 3.60 Å, against 3.75 in the perfect film"}, "from_the_chosen_site_Å": 0.42, "film's_change": {"furthest_move": "O by 2.62 Å", "move_over_0.5_Å": "3 O", "bonds_broken": "3 In–O and 1 Ga–O", "bonds_made": "2 In–O and 2 Ga–O"}, "trapped_electrons'_Kohn–Sham_level_eV": {"r²SCAN": 0.0, "HSE06": -0.42, "DD-PBE0": -1.1, "HISS": -0.94, "HSE06, relaxed": -0.31}, "formation_energy_eV": {"r²SCAN": 5.78, "HSE06": 5.56, "DD-PBE0": 5.59, "HISS": 6.02, "HSE06, relaxed": 5.54}}, {"charge": "−1", "starting_structures": "100, of which 86 gave electrons to the conduction band and 2 went to another place or bonding", "hydrogen_is": "H on metal", "hydrogen": [{"nearest_O_Å": 2.616, "its_metals": "In at 1.84 Å (5 O), In at 2.24 Å (5 O), In at 2.36 Å (4 O)", "Bader_charge_e": -0.49}], "trapped_electrons": {"of_the_highest_filled_level": "In with 4 O has 19% (and gains 0.52 e), In with 4 O has 15% (and gains 0.53 e)", "closest_of_those_metals": "In–In at 2.84 Å, against 3.52 in the perfect film"}, "from_the_chosen_site_Å": 0.65, "film's_change": {"furthest_move": "O by 1.34 Å", "move_over_0.5_Å": "3 O, 1 Ga and 2 In", "bonds_broken": "3 In–O and 2 Ga–O", "bonds_made": "1 In–O and 2 Ga–O"}, "atoms_within_3.5_Å_xyz": "H 0.00 0.00 0.00; In 0.06 1.29 1.31; In -1.51 -1.43 0.82; In 0.44 0.57 -2.25; O -0.87 -0.22 2.46; O 2.33 0.86 -0.86; O -0.64 -2.55 -0.69; O 1.87 0.18 2.06; O -2.79 -0.09 -0.09; O -1.35 2.67 -0.13; In 2.93 -0.64 0.57; In -2.25 1.26 -1.68; O 0.26 -2.69 1.80; O -0.50 -1.23 -3.10; O 1.14 3.11 1.13", "H's_wavenumbers_cm⁻¹": [1373, 835, 682], "trapped_electrons'_Kohn–Sham_level_eV": {"r²SCAN": 0.27, "HSE06": -0.18, "DD-PBE0": -0.85, "HISS": -0.62, "HSE06, relaxed": -0.36}, "formation_energy_eV": {"r²SCAN": 5.44, "HSE06": 4.98, "DD-PBE0": 4.68, "HISS": 4.99, "HSE06, relaxed": 4.88}, "of_which_the_images'_correction_in_r²SCAN_eV": 0.07, "to_add_for_a_free_energy_eV": {"note": "Those two gases can't be in equilibrium together. In H₂, water sets a far lower potential for O, which wasn't calculated."}}], "level_(+1/−1)_from_the_conduction_edge_eV": {"r²SCAN": 1.5, "HSE06": 1.36, "DD-PBE0": 1.05, "HISS": 1.11, "HSE06, relaxed": 1.29}, "stable_charge_at_the_conduction_edge,_before_any_hop": {"r²SCAN": "+1", "HSE06": "+1", "DD-PBE0": "+1", "HISS": "+1", "HSE06, relaxed": "+1"}, "those_methods_agree_on_it": true, "formation_energy_of_this_site's_vacancy_with_no_H,_before_any_settling_elsewhere,_by_charge_eV": {"+2": {"r²SCAN": 1.52, "HSE06": 1.42, "DD-PBE0": 2.08, "HISS": 2.29, "HSE06, relaxed": 1.5}}, "energy_of_filling_it_from_H₂,_for_each_H,_with_electrons_at_the_conduction_edge_eV": {"from charge +2 to +1": {"r²SCAN": 0.91, "HSE06": 0.84, "DD-PBE0": 0.51, "HISS": 0.48, "HSE06, relaxed": 0.81}}, "notes": ["At charge 0, in r²SCAN, HSE06 and relaxed HSE06, the highest filled level lies over the conduction edge or within 0.6 eV of it, so in a larger cell the band may take its electrons.", "At charge −1, in r²SCAN and HSE06, the highest filled level lies over the conduction edge or within 0.3 eV of it, so in a larger cell the band may take its electrons."], "note_on_the_runs": "A run of rough relaxations has up to four, with the time of all and the steps of the longest.", "run_times": ["rough r²SCAN relaxations of a search, in our DFT code, 14 runs (180 atoms): 72 to 467 s each on 8 vCPUs (AMD EPYC, Intel Xeon).", "relaxations with a learned potential, and not DFT (180 atoms): 7 s on one shared H100.", "rough r²SCAN relaxations of a search, in our DFT code, 43 runs (180 atoms): 194 to 3,060 s each on 4 vCPUs (AMD EPYC, AMD EPYC 9755, Intel Xeon).", "r²SCAN relaxation and single point, in our DFT code, 3 runs (180 atoms): 211 to 632 s each on 8 vCPUs (AMD EPYC, AMD EPYC 9755).", "single points in HSE06, DD-PBE0, HISS, with the search for lower states, in our DFT code, 2 runs (180 atoms): 38 to 41 s each on one H200.", "HSE06 relaxation and single point, in our DFT code, 2 runs (180 atoms): 23 to 24 s each on one H200.", "r²SCAN force constants by finite differences, in our DFT code, 3 runs (180 atoms): 303 to 341 s each on 8 vCPUs (AMD EPYC, AMD EPYC 9755).", "single points in HSE06, DD-PBE0, HISS, with the search for lower states, in our DFT code, 2 runs (180 atoms): 54 to 157 s each on one H100.", "HSE06 relaxation and single point, in our DFT code, 2 runs (180 atoms): 27 to 52 s each on one H100.", "the molecule O₂ in each method, in our DFT code (2 atoms): 43 s on one H200.", "the molecule H₂ in each method, in our DFT code (2 atoms): 44 s on one H200.", "rough r²SCAN relaxations of a search, in our DFT code (180 atoms): 8 s on one H200.", "r²SCAN relaxation and single point, in our DFT code (180 atoms): 12 s on one H200.", "single points in r²SCAN, HSE06, DD-PBE0, HISS, with the search for lower states, in our DFT code (180 atoms): 150 s on one H200.", "single points in HSE06, with the search for lower states, in our DFT code (180 atoms): 41 s on one H200."]}